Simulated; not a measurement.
{"material": "amorphous SiO₂/largely crystalline HfO₂ with an oxide layer of 75% Na and 25% Dy", "family": "dipole layers between amorphous silica and largely crystalline hafnia", "design": {"dopant": "Na", "codopant": "Dy", "share": 25}, "added_cations_1e14_per_cm2": {"Dy": 1.81, "Na": 5.44}, "method": "Learned potentials made this structure. NEP89 quenched the two films, and PET-MAD relaxed them, and then, with every mass set to 25 u, melted the middle of the stack at 5000 K, held it at 3200 K for 4.5 ps, cooled it to 1400 K in 9 ps and then to 100 K, and relaxed it. r²SCAN in our DFT code at 500 eV (PAW, Γ point, dipole correction) then relaxed it for up to 12 steps, towards 0.12 eV/Å. Atoms tagged 0 stayed where the potentials put them, and those tagged 2 moved as one body. The undoped stacks' and crystalline oxides' values were calculated beforehand in our DFT code, with the same PAW files. A threshold shift is the vacuum step of a blank, which is the same stack with a layer of HfO₂, less this stack's. The learned potential is poor for open 4f shells, so it melted Y in place of Dy, and only the DFT relaxation tells the two apart. There Dy is trivalent, with its 4f electrons held in the core, so their levels are left out of the gap.", "check_against_measurements": "This method missed its check: for six elements, differences between mean shifts were 0.32 V off, where 0.25 was allowed and predicting no change gives 0.44. That supports a large change's direction, and not its size. The other quantities are unchecked. Measured with Dy alone, in other stacks: about −0.25 V from a 1 nm cap, of which an unknown share reached the interface (Van Elshocht et al., Journal of Vacuum Science and Technology B 27, 209, 2009). No measured shift was compared for Na.", "limits": "There is no silicon channel, gate metal or fixed charge, and the layer was put at the interface by hand. The potentials have no explicit long-range electrostatics. PET-MAD's energies favour large dipoles more than r²SCAN's do, so it probably exaggerates differences between layers. The slab's free faces can set its gap. The melt's height is fixed by an assumed volume for each oxide, which the added thickness mostly repeats.", "note": "This is one small glass. Its step scatters from glass to glass by 0.6 to 1.2 V, depending on the layer, so only the mean of many is a prediction. A state's shares are as our DFT code divides it among the atoms, and another division would give other shares.", "caution": "Some of these results are doubtful; see the notes after them.", "zero_of_the_shifts": "The blank only adds HfO₂ to HfO₂, which should shift nothing, yet its vacuum step lies 0.26 ± 0.05 V from that of the stack with no layer, for an unknown cause. So the zero of these shifts is unsure by about that much, and those from the blank were mostly more negative than the measured ones.", "threshold_shift_of_all_cells_V": {"mean": -1.34, "standard_error": 0.082, "cells": 127, "mean_from_the_stack_with_no_layer": -1.087}, "r2SCAN": {"vacuum_step_hafnia_less_silica_eV": 1.362, "slab_gap_eV": 2.241, "highest_filled_state_shares": {"O": 0.93, "Si": 0.0, "Hf": 0.05, "Na": 0.02, "Dy": 0.0}, "lowest_empty_state_shares": {"O": 0.66, "Si": 0.26, "Hf": 0.0, "Na": 0.08, "Dy": 0.0}, "threshold_shift_V": -2.417, "largest_force_left_eV_per_angstrom": 0.083, "dopants": {"Dy": {"effective_coordination_number": 4.33, "oxygen_bond_angstrom": 2.21, "share_of_its_oxygens_on_Si": 0.44, "share_of_its_oxygens_on_Hf": 0.67}, "Na": {"effective_coordination_number": 3.65, "oxygen_bond_angstrom": 2.313, "share_of_its_oxygens_on_Si": 0.38, "share_of_its_oxygens_on_Hf": 0.67}}, "Si_O_Si_bridges": 45, "oxygens_on_one_Si": 6, "O_O_bonds": 0}, "structure_from_the_learned_potentials": {"cell_angstrom": [10.5, 10.5, 28.0], "elements": "O Si O O O Si Si Si Si O O Si O O Si O O Si O O O Si O O O O O Si Si Si O O O O O Si O Si O Si O O O Si Si O O O Si Si O O Si O Si O O O O O O Si O O Si O O O O O O Si Hf O O Hf O Hf O Hf O O Hf O Hf O O O O O Hf Hf Hf O O Hf O O O Hf O Hf O Hf O O O O Hf Hf Hf Hf O Hf O O O Hf O O O O O Hf O Hf O O O O Hf O O O O Hf O O O O O Hf O O O Na Dy Na O O O Na O Na Na Na O Dy", "tags": "00010110100001111010110111100011010001011100000110011110100001100101011122221121112222111111222122112222111122111222211221212211111221112122221111111111111111", "positions_angstrom": [[9.705, 2.914, 5.085], [5.353, 4.503, 6.496], [2.316, 9.972, 5.61], [6.2, 3.348, 10.259], [0.91, 6.389, 7.426], [8.675, 5.772, 11.971], [1.317, 9.866, 11.956], [0.956, 6.766, 5.827], [2.25, 7.243, 11.291], [6.154, 0.969, 7.692], [7.594, 1.298, 5.523], [10.492, 2.656, 8.236], [0.578, 3.699, 7.14], [7.504, 8.616, 9.733], [4.886, 2.532, 10.879], [1.589, 7.277, 9.812], [1.655, 10.099, 10.33], [9.18, 1.547, 5.862], [5.489, 10.057, 9.793], [6.654, 5.392, 6.117], [1.361, 3.218, 11.257], [4.758, 7.841, 12.527], [1.204, 1.643, 8.614], [4.115, 8.703, 13.683], [3.796, 7.713, 11.214], [5.058, 1.61, 12.155], [9.972, 4.769, 11.898], [7.882, 5.614, 7.122], [3.874, 9.891, 6.147], [2.011, 6.292, 8.612], [8.484, 6.778, 13.25], [6.314, 6.139, 9.765], [5.508, 2.968, 5.979], [2.232, 5.69, 11.811], [10.183, 0.298, 5.512], [0.75, 9.684, 6.075], [4.953, 0.424, 5.444], [7.642, 7.035, 9.456], [9.308, 1.839, 7.46], [2.429, 4.367, 10.857], [9.748, 0.24, 9.651], [3.872, 3.785, 11.207], [0.666, 5.363, 5.003], [6.073, 1.426, 6.126], [3.725, 6.947, 6.309], [9.153, 5.271, 6.278], [5.13, 4.514, 8.117], [2.231, 4.833, 9.303], [10.253, 3.395, 11.118], [10.303, 4.247, 5.819], [4.221, 5.457, 5.852], [9.926, 3.426, 9.523], [0.812, 0.121, 9.073], [10.197, 10.147, 12.156], [6.299, 4.576, 9.239], [3.804, 10.355, 7.711], [9.472, 2.084, 11.668], [2.442, 7.147, 5.373], [4.506, 8.368, 6.072], [0.769, 9.697, 7.709], [0.193, 8.203, 5.61], [6.643, 9.532, 10.774], [7.692, 0.154, 11.295], [7.91, 7.113, 7.773], [4.909, 0.551, 8.66], [1.426, 8.25, 12.231], [7.689, 4.542, 8.343], [4.308, 1.779, 9.51], [3.37, 6.848, 7.905], [2.19, 0.261, 12.904], [8.768, 6.515, 10.487], [9.256, 0.545, 11.209], [0.908, 6.561, 22.558], [0.899, 2.559, 20.99], [0.908, 5.084, 21.174], [4.406, 1.307, 22.57], [0.764, 0.934, 17.213], [2.605, 10.442, 17.486], [2.657, 5.41, 22.99], [0.886, 2.412, 18.763], [4.472, 4.267, 17.466], [7.753, 0.824, 17.619], [6.155, 3.97, 21.464], [6.158, 0.159, 22.997], [0.904, 1.304, 22.57], [7.904, 10.337, 21.176], [9.696, 1.165, 19.078], [2.693, 1.388, 18.871], [5.001, 1.241, 17.714], [2.878, 6.601, 18.765], [6.449, 5.046, 17.074], [6.671, 5.537, 13.91], [7.906, 6.56, 22.561], [4.402, 7.808, 20.983], [0.906, 10.339, 21.169], [2.391, 5.091, 17.392], [2.654, 2.601, 22.944], [7.901, 2.56, 20.984], [5.093, 6.363, 13.064], [9.64, 10.214, 17.544], [6.158, 7.85, 22.938], [7.905, 1.308, 22.568], [4.407, 10.335, 21.181], [2.656, 3.968, 21.468], [9.677, 3.688, 19.331], [5.83, 6.598, 18.416], [2.59, 3.835, 19.367], [1.1, 8.984, 17.273], [6.155, 9.222, 21.466], [9.655, 9.225, 21.454], [6.086, 10.161, 17.293], [4.328, 2.784, 18.828], [7.767, 8.755, 17.188], [4.406, 6.555, 22.565], [2.649, 7.853, 22.935], [9.648, 2.604, 22.946], [7.901, 7.81, 20.976], [1.061, 7.712, 18.808], [0.644, 6.186, 17.754], [9.657, 5.415, 22.988], [4.405, 5.084, 21.175], [2.774, 5.81, 15.685], [9.656, 7.855, 22.925], [4.373, 7.86, 18.894], [4.402, 2.556, 20.985], [2.654, 9.221, 21.46], [6.091, 4.129, 15.077], [6.252, 10.208, 15.26], [8.144, 5.933, 17.998], [6.14, 9.093, 19.292], [7.714, 7.576, 18.818], [9.657, 0.16, 22.986], [6.156, 5.408, 22.989], [9.623, 8.698, 19.153], [4.283, 9.024, 17.248], [8.087, 2.506, 18.848], [2.651, 0.158, 22.989], [6.94, 6.581, 15.593], [7.905, 5.087, 21.173], [0.908, 7.809, 20.972], [6.153, 2.601, 22.939], [9.654, 3.972, 21.469], [6.226, 3.49, 19.352], [2.67, 9.113, 19.36], [9.42, 9.99, 15.534], [9.716, 4.724, 17.139], [4.234, 0.318, 13.901], [8.244, 9.893, 7.996], [3.025, 0.4, 15.622], [1.144, 3.542, 17.154], [6.113, 8.667, 12.018], [3.475, 4.836, 13.928], [7.764, 3.516, 17.135], [0.827, 0.691, 14.882], [2.837, 7.975, 15.445], [7.126, 2.091, 15.552], [7.447, 4.76, 12.206], [7.898, 8.628, 14.998]]}, "structure_after_r2SCAN": {"cell_angstrom": [10.5, 10.5, 28.0], "elements": "O Si O O O Si Si Si Si O O Si O O Si O O Si O O O Si O O O O O Si Si Si O O O O O Si O Si O Si O O O Si Si O O O Si Si O O Si O Si O O O O O O Si O O Si O O O O O O Si Hf O O Hf O Hf O Hf O O Hf O Hf O O O O O Hf Hf Hf O O Hf O O O Hf O Hf O Hf O O O O Hf Hf Hf Hf O Hf O O O Hf O O O O O Hf O Hf O O O O Hf O O O O Hf O O O O O Hf O O O Na Dy Na O O O Na O Na Na Na O Dy", "tags": "00010110100001111010110111100011010001011100000110011110100001100101011122221121112222111111222122112222111122111222211221212211111221112122221111111111111111", "positions_angstrom": [[9.705, 2.914, 5.085], [5.353, 4.503, 6.496], [2.316, 9.972, 5.61], [6.239, 3.338, 10.214], [0.91, 6.389, 7.426], [8.843, 5.865, 11.814], [1.332, 9.86, 11.931], [0.956, 6.766, 5.827], [2.261, 7.26, 11.272], [6.154, 0.969, 7.692], [7.594, 1.298, 5.523], [10.492, 2.656, 8.236], [0.578, 3.699, 7.14], [7.515, 8.616, 9.801], [4.909, 2.557, 10.811], [1.589, 7.294, 9.791], [1.656, 10.072, 10.297], [9.18, 1.547, 5.862], [5.526, 10.069, 9.767], [6.654, 5.392, 6.117], [1.42, 3.2, 11.221], [4.704, 7.896, 12.534], [1.204, 1.643, 8.614], [4.018, 8.717, 13.685], [3.779, 7.806, 11.181], [5.126, 1.608, 12.044], [10.106, 4.822, 11.83], [7.882, 5.614, 7.122], [3.874, 9.891, 6.147], [2.011, 6.292, 8.612], [8.665, 6.965, 12.985], [6.348, 6.163, 9.756], [5.508, 2.968, 5.979], [2.271, 5.713, 11.76], [10.183, 0.298, 5.512], [0.75, 9.684, 6.075], [4.953, 0.424, 5.444], [7.678, 7.056, 9.435], [9.308, 1.839, 7.46], [2.464, 4.386, 10.848], [9.748, 0.295, 9.639], [3.922, 3.814, 11.13], [0.666, 5.363, 5.003], [6.073, 1.426, 6.126], [3.725, 6.947, 6.309], [9.153, 5.271, 6.278], [5.13, 4.514, 8.117], [2.226, 4.83, 9.28], [10.315, 3.412, 11.102], [10.303, 4.247, 5.819], [4.221, 5.457, 5.852], [9.931, 3.427, 9.515], [0.807, 0.123, 9.068], [10.208, 10.135, 12.103], [6.313, 4.6, 9.242], [3.804, 10.355, 7.711], [9.522, 2.115, 11.68], [2.442, 7.147, 5.373], [4.506, 8.368, 6.072], [0.769, 9.697, 7.709], [0.193, 8.203, 5.61], [6.647, 9.569, 10.804], [7.712, 0.2, 11.281], [7.91, 7.113, 7.773], [4.909, 0.551, 8.66], [1.411, 8.242, 12.227], [7.689, 4.542, 8.343], [4.307, 1.801, 9.455], [3.37, 6.848, 7.905], [2.232, 0.269, 12.822], [8.921, 6.509, 10.286], [9.281, 0.581, 11.209], [1.091, 6.992, 22.112], [1.083, 2.99, 20.544], [1.091, 5.515, 20.728], [4.589, 1.738, 22.124], [0.94, 1.282, 16.83], [2.783, 10.823, 17.075], [2.841, 5.842, 22.544], [1.06, 2.784, 18.356], [4.582, 4.635, 17.009], [8.0, 1.187, 17.151], [6.339, 4.401, 21.018], [6.341, 0.59, 22.551], [1.088, 1.735, 22.124], [8.087, 10.769, 20.73], [9.876, 1.528, 18.682], [2.912, 1.782, 18.424], [5.364, 1.684, 17.397], [3.044, 7.012, 18.294], [6.634, 5.327, 16.859], [6.817, 5.759, 13.706], [8.09, 6.991, 22.115], [4.586, 8.239, 20.537], [1.089, 10.77, 20.723], [2.485, 5.464, 16.988], [2.838, 3.032, 22.498], [8.084, 2.991, 20.538], [5.154, 6.416, 12.91], [9.81, 10.581, 17.126], [6.342, 8.281, 22.492], [8.088, 1.74, 22.122], [4.59, 10.766, 20.735], [2.839, 4.4, 21.022], [9.865, 4.063, 18.886], [6.003, 7.0, 18.025], [2.748, 4.231, 18.922], [1.325, 9.33, 16.783], [6.339, 9.653, 21.02], [9.838, 9.656, 21.008], [6.308, 10.535, 16.948], [4.503, 3.184, 18.402], [7.966, 9.098, 16.788], [4.59, 6.986, 22.119], [2.833, 8.284, 22.489], [9.832, 3.036, 22.5], [8.085, 8.241, 20.53], [1.239, 8.117, 18.367], [0.775, 6.613, 17.294], [9.84, 5.846, 22.542], [4.588, 5.515, 20.729], [2.783, 6.031, 15.218], [9.84, 8.286, 22.479], [4.536, 8.264, 18.449], [4.586, 2.987, 20.539], [2.838, 9.652, 21.014], [6.236, 4.353, 14.831], [6.434, 10.463, 14.882], [8.321, 6.246, 17.739], [6.329, 9.502, 18.852], [7.892, 7.938, 18.428], [9.84, 0.592, 22.54], [6.34, 5.84, 22.543], [9.816, 9.097, 18.707], [4.484, 9.494, 16.842], [8.299, 2.871, 18.424], [2.835, 0.589, 22.543], [7.135, 6.85, 15.311], [8.089, 5.518, 20.727], [1.092, 8.24, 20.526], [6.336, 3.032, 22.493], [9.837, 4.403, 21.023], [6.422, 4.017, 18.838], [2.839, 9.526, 18.915], [9.607, 10.309, 15.113], [9.87, 5.12, 16.717], [4.402, 0.337, 13.763], [8.149, 10.094, 8.154], [3.285, 1.098, 15.326], [1.259, 3.897, 16.732], [6.06, 8.8, 12.075], [3.986, 4.517, 14.311], [8.024, 3.855, 16.71], [1.031, 1.235, 14.568], [2.103, 8.05, 14.868], [7.347, 2.365, 15.164], [7.588, 4.888, 12.017], [8.066, 8.928, 14.639]]}, "notes_on_the_results": {"known_limit": "Where our DFT code holds a lanthanide's 4f shell in the core, it uses pslibrary's PAW files with an added f projector. That projector was set by agreement with VASP, so a repeat in VASP isn't wholly independent. "}, "run_times": ["melt and quench of 2 cells with the learned potential PET-MAD, 64 runs (158 atoms): 2,603 to 5,170 s each on 4 vCPUs (AMD EPYC, Intel Xeon).", "r²SCAN relaxation in our DFT code, 127 runs (158 atoms): 119 to 779 s each on 16 vCPUs (AMD EPYC, Intel Xeon).", "HSE06 single point in our DFT code, 4 runs (158 atoms): 431 to 1,361 s each on 16 vCPUs (AMD EPYC, Intel Xeon)."]}